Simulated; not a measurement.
{"formula": "Mg3ZrAu2", "space_group": "Pmc2_1", "property": "plasma frequency and Fermi velocity", "method": {"name": "r²SCAN", "program": "The DFT code and BoltzTraP2 26.3.1", "known_error": "In our tests on 28 metals, its plasma frequencies missed the measured ones by 13% in the median and were mostly too high, most of all in the magnets Fe and FeSn, at 1.7 and 2.6 times the measured."}, "notes": ["BoltzTraP2 interpolated the bands from 2672 irreducible k-points. The sums over the Fermi surface are at 300 K, without spin–orbit coupling. The plasma frequency is Drude's, unscreened. All electrons are taken to have one mean free path λ, which isn't calculated. Correlations that make electrons heavier are left out."], "caution": "The crystal's structure or ground state is in some doubt; see the notes after the results.", "structure": {"cell": {"a": 4.61, "b": 8.464, "c": 5.918}, "sites": [["Mg", "2a", 0, 0.0463, 0], ["Mg", "2a", 0, 0.309, 0.3456], ["Mg", "2b", 0.5, 0.1724, 0.7182], ["Zr", "2b", 0.5, 0.4744, 0.0546], ["Au", "2a", 0, 0.3582, 0.8049], ["Au", "2b", 0.5, 0.1508, 0.2545]], "relaxed_in": "r²SCAN", "starting_structure": "a calculated one from the Alexandria database"}, "values": {"plasma_frequency_eV": 3.46, "rms_fermi_velocity_1e5_m_per_s": 4.1, "resistivity_times_mean_free_path_1e-16_ohm_m2": 18.2, "lowest_plasma_frequency_eV": 3.01, "highest_plasma_frequency_eV": 4.23, "resistivity_times_mean_free_path_along_best_axis_1e-16_ohm_m2": 13.4, "resistivity_times_mean_free_path_along_worst_axis_1e-16_ohm_m2": 22.8}, "ground_state": {"method": "r²SCAN", "program": "dft", "energy_above_hull_meV_per_atom": 39, "magnetic_order": "none"}, "notes_on_the_results": {"notes": ["The plasma frequency is 4.23 eV along c, 3.02 along b and 3.01 along a, with a root mean square of 3.46. On their own k-mesh, these sums have 0.53 states per eV and atom at the Fermi level.", "The resistivity times λ is 13.4 × 10⁻¹⁶ Ω m² along c, 21.6 along a and 22.8 along b, with a harmonic mean of 18.2.", "The remaining notes are on the crystal's structure and ground state.", "Started from a learned potential's guess instead, DFT relaxes the crystal into another form, with space group Pmc2_1 and 19.72 Å³ per atom, which is 9 meV per atom lower, and which the energy above the hull doesn't count."]}, "run_times": {"this_property": ["r²SCAN single point with band energies, 11 runs (12 atoms, 210 k-points): from 16 s (bands at 72 k-points) to 58 s (bands at 891 k-points) on 16 vCPUs (AMD EPYC), summing to 7.6 min.", "BoltzTraP2, band interpolation and Boltzmann transport, 5 runs (12 atoms, 10 bands): from 4 s (72 irreducible k-points) to 56 s (2,672 irreducible k-points) on 4 vCPUs (AMD EPYC), summing to 82 s.", "Together these used 2.1 vCPU-hours."]}}